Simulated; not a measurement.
{"formula": "ZrIn5", "space_group": "P4/mmm", "property": "Bader charges", "method": {"name": "r²SCAN, with Bader's analysis of the density", "program": "our DFT code", "known_error": "In our tests on over 100 crystals, our DFT code's and VASP's mean charges of an element differed by 0.01 e in the median, and by about 0.3 e at most, in perchlorates, where our DFT code's match a calculation with all the electrons."}, "notes": ["Sites are numbered by element in the order of the structure's list, and are given only where an element's atoms differ by 0.05 e or more.", "A Bader charge is not an oxidation state: in a salt it's usually smaller, and in an alloy it also counts how the atoms share the space.", "Our own script averages the atoms' charges, and gives any maximum of the density on a bond between two like atoms of a non-metal or metalloid to those atoms.", "Electrons between the atoms, as in an electride, count as an atom's unless the density has a maximum there."], "values": {"mean_charges_e": {"Zr": 0.82, "In": -0.16}, "charges_of_unlike_sites_e": {"In1": 0.04, "In2": -0.01, "In3": -0.42}, "mean_basin_volumes_Å3": {"Zr": 18.7, "In": 26.2}}, "structure": {"cell": {"a": 3.182, "c": 14.799}, "sites": [["Zr", "1a", 0, 0, 0], ["In", "1d", 0.5, 0.5, 0.5], ["In", "2g", 0, 0, 0.3163], ["In", "2h", 0.5, 0.5, 0.1465]], "relaxed_in": "r²SCAN", "starting_structure": "a calculated one from the Alexandria database"}, "ground_state": {"method": "r²SCAN", "program": "our DFT code", "energy_above_hull_meV_per_atom": 154, "magnetic_order": "none"}, "run_times": {"this_property": ["Our DFT code, r²SCAN single point with Bader charges (6 atoms, 576 k-points): 19 s on 4 vCPUs (Intel Xeon)."]}}